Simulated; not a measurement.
{"formula": "ThSiS", "space_group": "I4/mmm", "property": "relaxed structure and formation energy", "method": {"name": "r²SCAN", "program": "our DFT code", "known_error": "On compounds other than oxides and halides in our tests, it missed measured formation enthalpies by 0.06 eV per atom and volumes by 1.6% on average. Its competing phases and elements may have used any of our builds. Put on one zero, their energies agreed within 0.13 meV per atom in nine of ten, but about one magnetic run in fifty ended in another state."}, "notes": ["A learned potential took the relaxation's first steps, and DFT finished it. No distortion of lower symmetry was looked for, except any that an order of spins or orbitals brings, so the crystal may be unstable against one.", "The values with spin–orbit coupling rest on a further run, with no atom moved. All the others leave it out. In our tests on ThN and ThTe, the coupling raised the formation energy by 0.01 eV per atom in our DFT code, but by 0.06 and 0.03 in VASP.", "The hull is built from a list of measured and predicted phases of these elements, in the same method. Most of those were relaxed by a learned potential and then loosely by DFT, which in a few left the potential's cell as it was.", "In our tests the cohesive energies of Th to Cm missed by up to 1 eV per atom.", "The states at the Fermi level are averaged over about 0.1 eV.", "The formation energy is relative to fcc Th, diamond Si and orthorhombic S₈.", "A real form can lie above another if it is made at high pressure or temperature. DFT can also misrank two forms, as r²SCAN puts rutile above anatase, and hcp Co above bcc.", "Thorium has no stable isotope, so this crystal is radioactive."], "values": {"formation_energy_eV_per_atom": -1.501, "energy_above_hull_meV_per_atom": 8, "cohesive_energy_eV_per_atom": 6.02, "band_gap_eV": 0.0, "states_at_fermi_level_per_eV_per_atom": 0.16, "unenhanced_sommerfeld_coefficient_mJ_per_K2_per_mol_of_atoms": 0.37, "density_g_per_cm3": 7.37, "volume_Å3_per_atom": 21.94, "magnetic_order": "none", "formation_energy_with_spin_orbit_eV_per_atom": -1.498, "band_gap_with_spin_orbit_eV": 0.0, "states_at_fermi_level_with_spin_orbit_per_eV_per_atom": 0.16, "dimensions_of_bonding": 3, "is_polar": false, "nearest_neighbours_Å": {"Si–Si": 2.76, "Th–S": 2.9}, "neighbours": {"Th": "5 S (4 at 2.90 and 1 at 3.01 Å), 4 Si at 3.06 Å and 4 Th at 3.91 Å", "Si": "4 Si at 2.76 Å and 4 Th at 3.06 Å", "S": "5 Th (4 at 2.90 and 1 at 3.01 Å) [STh₅ square pyramid]"}, "lowest_mixture_of_other_formulas": [{"formula": "ThS2", "space_group": "Fm-3m", "share_of_atoms": 0.5, "formation_energy_eV_per_atom": -2.315, "structure_is_from": "Alexandria"}, {"formula": "ThSi2", "space_group": "P6/mmm", "share_of_atoms": 0.5, "formation_energy_eV_per_atom": -0.628, "structure_is_from": "the Materials Project"}], "energy_above_that_mixture_meV_per_atom": -30}, "measured": ["Measured on ThSiS (tetragonal, P4/nmm): density 7.37 g/cm³ (powder, experimental density)."], "structure": {"cell": {"a": 3.91, "c": 17.223}, "sites": [["Th", "4e", 0, 0, 0.137], ["Si", "4c", 0, 0.5, 0], ["S", "4e", 0, 0, 0.3117]], "relaxed_in": "r²SCAN", "before_relaxation": {"source": "a calculated one from the Materials Project", "space_group": "I4/mmm", "cell": {"a": 3.913, "c": 17.201}, "sites": [["Th", "4e", 0, 0, 0.137], ["Si", "4c", 0, 0.5, 0], ["S", "4e", 0, 0, 0.3119]]}}, "notes_on_the_results": {"notes": ["Through its 5 S, Th shares edges with 8 Th, and corners with 4 Th (Th–S–Th 145°). That count leaves out Si.", "The crystal lies 8 meV per atom above another structure of this formula, one from our own calculations in space group Imm2. That structure has a formation energy of −1.509 eV per atom and 22.1 Å³ per atom, and is listed with 6 atoms in its primitive cell. On its own mesh of k-points, that structure's gap is zero in r²SCAN.", "The ThS₂ in the mixture lies 13 meV per atom below a measured form, which is in space group Pnma (COD 7222862).", "The relaxed crystal is itself among the listed phases, one from the Materials Project, and the Materials Project or the COD lists a sample in its space group.", "No lower state came from starting with parallel spins.", "It has no gap, as the valence and conduction bands overlap, by at least 0.66 eV.", "With spin–orbit coupling it has no gap, as the valence and conduction bands overlap by at least 0.68 eV. Without it there is none, as they overlap by at least 0.66 eV. The two overlaps come from different k-points, so a change in them needn't all be the coupling's."]}, "run_times": {"relaxation_and_ground_state": ["Our DFT code, r²SCAN single point, 5 runs (6 atoms): from 6 s (243 k-points, light settings) to 9 s (675 k-points) on 4 vCPUs (AMD EPYC), summing to 37 s.", "Our DFT code, r²SCAN relaxation (6 atoms, 400 k-points, 6 steps): 15 s on 4 vCPUs (AMD EPYC).", "Our DFT code, r²SCAN single point with band energies, 3 runs (6 atoms, 400 k-points): from 7 s (bands at 31 k-points) to 11 s (bands at 157 k-points) on 4 vCPUs (AMD EPYC), summing to 26 s.", "Our DFT code, r²SCAN single point with band energies (6 atoms, 400 k-points, bands at 546 k-points): 9 s on 16 vCPUs (AMD EPYC).", "Our DFT code, r²SCAN single point with density of states (6 atoms, 144 k-points, 1,152-point k-mesh for the density of states): 8 s on 4 vCPUs (AMD EPYC).", "Our DFT code, r²SCAN+SOC single point with density of states (6 atoms, 144 k-points, 1,152-point k-mesh for the density of states): 10 s on 16 vCPUs (AMD EPYC).", "Our DFT code, r²SCAN+SOC single point with band energies (6 atoms, 144 k-points, bands at 11 k-points): 11 s on 4 vCPUs (AMD EPYC).", "Together these used 12 vCPU-minutes."]}}